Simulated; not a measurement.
{"formula": "KCuF5", "space_group": "Imma", "property": "relaxed structure and formation energy", "method": {"name": "r²SCAN", "program": "dft", "known_error": "On oxides and halides in our tests, it missed measured formation enthalpies by 0.07 eV per atom and volumes by 1% on average. Its competing phases and elements may have used any of our builds. Put on one zero, their energies agreed within 0.13 meV per atom in nine of ten, but about one magnetic run in fifty ended in another state."}, "notes": ["DFT took every step of the relaxation. No distortion of lower symmetry was looked for, except any that an order of spins or orbitals brings, so the crystal may be unstable against one.", "The hull is built from a list of measured and predicted phases of these elements, in the same method. Most of those were relaxed by a learned potential and then loosely by DFT, which in a few left the potential's cell as it was.", "In our tests the cohesive energies of 22 transition metals missed by 0.4 eV per atom on average, and a compound carries its elements' errors in proportion.", "A label such as F1 counts that element's sites, in the structure's order.", "The formation energy is relative to bcc K, fcc Cu and F₂ molecules.", "r²SCAN can choose the wrong magnetic order, or give one to a crystal that really has none."], "caution": "Some of these results are doubtful; see the notes after them.", "structure": {"cell": {"a": 7.479, "b": 7.638, "c": 7.424}, "sites": [["K", "4e", 0, 0.25, 0.4815], ["Cu", "4a", 0, 0, 0], ["F", "4e", 0, 0.25, 0.0277], ["F", "8f", 0.2354, 0, 0], ["F", "8h", 0, 0.0207, 0.7639]], "relaxed_in": "r²SCAN", "before_relaxation": {"source": "a calculated one from the Alexandria database", "space_group": "Imma", "cell": {"a": 7.61, "b": 7.774, "c": 7.509}, "sites": [["K", "4e", 0, 0.25, 0.4756], ["Cu", "4a", 0, 0, 0], ["F", "4e", 0, 0.25, 0.0385], ["F", "8f", 0.2361, 0, 0], ["F", "8h", 0, 0.0266, 0.7624]]}}, "values": {"formation_energy_eV_per_atom": -1.877, "energy_above_hull_meV_per_atom": 22, "cohesive_energy_eV_per_atom": 3.18, "band_gap_eV": 0.88, "gap_is_direct": false, "least_direct_gap_eV": 0.91, "density_g_per_cm3": 3.1, "volume_Å3_per_atom": 15.14, "magnetic_order": "antiferromagnetic", "kind_of_order_is_decided_in_this_method": true, "net_moment_μB_per_formula_unit": 0.0, "dimensions_of_bonding": 3, "is_polar": false, "nearest_neighbours_Å": {"Cu–F": 1.76, "K–F": 2.73}, "neighbours": {"K": "9 F (8 at 2.73 to 2.76 and 1 at 3.37 Å) [2 more F at 3.74 Å]", "Cu": "6 F (4 at 1.76 and 2 at 1.92 Å) [CuF₆ octahedron]", "F1": "2 Cu at 1.92 Å (168° apart) and 1 K at 3.37 Å", "F2": "1 Cu at 1.76 Å and 2 K at 2.75 Å", "F3": "1 Cu at 1.76 Å and 2 K at 2.73 and 2.76 Å"}, "shortest_distances_of_other_pairs_Å": {"Cu–Cu": 3.82, "K–K": 3.83}, "lowest_mixture_of_other_formulas": [{"formula": "K2CuF6", "space_group": "I4/mmm", "share_of_atoms": 0.643, "formation_energy_eV_per_atom": -2.211, "structure_is_by_analogy": true}, {"formula": "CuF3", "space_group": "R-3c", "share_of_atoms": 0.286, "formation_energy_eV_per_atom": -1.662, "structure_is_from": "our own calculations"}, {"formula": "F2", "space_group": "C2/c", "share_of_atoms": 0.071, "formation_energy_eV_per_atom": -0.048, "structure_is_from": "the Materials Project"}], "energy_above_that_mixture_meV_per_atom": 22}, "notes_on_the_results": {"notes": ["Through its 6 F, Cu shares corners with 2 Cu (Cu–F–Cu 168°). That count leaves out K.", "Started from a learned potential's guess instead, DFT relaxes the crystal into another form, which isn't clearly lower.", "Another structure of this formula, one from Alexandria in space group Immm, lies 2 meV per atom below the crystal, which counts as a tie, and its volume is about 8% smaller.", "The band gap is indirect, from a point near k = (0.43, 0.5, 0.5) to a point near k = (0.04, 0.53, 0.01). The least direct gap lies at the zone-boundary point k = (0, 0.5, 0.5). Here k is in the reciprocal axes of the conventional cell.", "Without a U, the gap in r²SCAN of a compound with moments on an open d shell can be several times too narrow."]}, "run_times": {"relaxation_and_ground_state": ["The learned potential PET-MAD, first guess at the structure, which DFT may not use (14 atoms): 12 s on 4 vCPUs (AMD EPYC).", "r²SCAN single point, 19 runs (14 atoms): from 14 s (96 k-points, light settings) to 29 s (96 k-points, spin-polarised, light settings) on 4 vCPUs (Intel Xeon), summing to 6.1 min.", "r²SCAN single point, 31 runs: from 5 s (14 atoms, 108 k-points, spin-polarised, light settings) to 54 s (56 atoms, 24 k-points, spin-polarised, light settings) on 16 vCPUs, summing to 11 min.", "r²SCAN relaxation, 12 runs (14 atoms): from 7 s (4×4×4 k-mesh, spin-polarised, 5 steps) to 44 s (192 k-points, spin-polarised, 6 steps) on 16 vCPUs, summing to 3.9 min.", "r²SCAN single point with band energies, 3 runs (14 atoms, 192 k-points, spin-polarised): from 18 s (bands at 15 k-points) to 43 s (bands at 175 k-points) on 16 vCPUs (Intel Xeon), summing to 89 s.", "Together these used 4.7 vCPU-hours."]}}